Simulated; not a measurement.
{"formula": "Ni5(Se2O5)2(HSeO3)2Cl4", "space_group": "C2/c", "property": "band gap", "method": {"name": "HSE06, without phonons or spin–orbit coupling", "program": "dft", "known_error": "In our tests on 44 magnetic insulators of 3d metals, HSE06 missed the measured gap, mostly an edge of absorption, by 0.7 eV on average, and was usually too wide."}, "notes": ["The least direct gap is taken within one spin.", "HSE06's band edges were sought on its k-mesh, at points where the ground state's bands lie at or near their edges, and where its own levels pointed to a narrower gap. So a place that symmetry doesn't fix is usually taken from those bands, and is only rough.", "Excitations within a partly filled d shell can absorb light far below this gap.", "Coordinates of k are in the reciprocal axes of the conventional cell.", "The remaining notes are on the crystal's structure and ground state.", "r²SCAN+U can choose the wrong magnetic order, or give one to a crystal that really has none."], "caution": "The crystal's structure or ground state is in some doubt; see the notes after the results.", "structure": {"cell": {"a": 21.806, "b": 8.428, "c": 12.76, "beta": 118.14}, "sites": [["Ni", "4a", 0, 0, 0], ["Ni", "8f", 0.1638, 0.0774, 0.1899], ["Ni", "8f", 0.2431, 0.2029, 0.8748], ["H", "8f", 0.0281, 0.3459, 0.9448], ["Se", "8f", 0.0979, 0.1958, 0.9023], ["Se", "8f", 0.115, 0.2934, 0.5988], ["Se", "8f", 0.18, 0.4311, 0.2913], ["Cl", "8f", 0.0593, 0.1048, 0.198], ["Cl", "8f", 0.237, 0.0729, 0.4023], ["O", "8f", 0.035, 0.2253, 0.5541], ["O", "8f", 0.0712, 0.3742, 0.9414], ["O", "8f", 0.0986, 0.0678, 0.0061], ["O", "8f", 0.108, 0.4428, 0.6958], ["O", "8f", 0.1646, 0.1626, 0.7062], ["O", "8f", 0.1815, 0.2548, 0.9536], ["O", "8f", 0.1863, 0.3148, 0.1893], ["O", "8f", 0.2464, 0.4402, 0.8315]], "relaxed_in": "r²SCAN+U (U = 2.4 eV on Ni)", "starting_structure": "a calculated one from the Materials Project"}, "values": {"band_gap_eV": 4.2, "gap_type": "between opposite spins", "valence_top_at": "near k = (1, 0.33, 0)", "conduction_bottom_at": "Γ", "least_direct_gap_eV": 4.33, "least_direct_gap_at": "zone-boundary point k = (1, 0, 0)", "sizes_of_the_largest_moments_within_atomic_spheres_μB": {"Ni": 1.72}}, "ground_state": {"method": "r²SCAN+U", "program": "dft", "energy_above_hull_meV_per_atom": 0, "band_gap_eV": 3.24, "magnetic_order": "ferrimagnetic", "kind_of_order_is_decided_in_this_method": false}, "notes_on_the_results": {"notes": ["The valence top is in the majority spin, and the conduction bottom in the other.", "The remaining notes are on the crystal's structure and ground state.", "The magnetic order is undecided, since the lowest states are too close to rank with confidence.", "The gap depends on the order: in r²SCAN+U and on the same k-points, another state, with opposed spins and no net moment, has a gap that is 0.18 eV wider."]}, "run_times": {"this_property": ["HSE06 single point with band energies (66 atoms, 6 k-points, bands at 1 k-point, spin-polarised): 2.7 min on 32 vCPUs (Intel Xeon)."]}}